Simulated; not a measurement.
{"formula": "LaPdZn2In", "space_group": "Imm2", "property": "Bader charges", "method": {"name": "r²SCAN, with Bader's analysis of the density", "program": "our DFT code", "known_error": "In our tests on over 100 crystals, our DFT code's and VASP's mean charges of an element differed by 0.01 e in the median, and by about 0.3 e at most, in perchlorates, where our DFT code's match a calculation with all the electrons."}, "notes": ["Sites are numbered by element in the order of the structure's list, and are given only where an element's atoms differ by 0.05 e or more.", "A Bader charge is not an oxidation state: in a salt it's usually smaller, and in an alloy it also counts how the atoms share the space.", "Our own script averages the atoms' charges, and gives any maximum of the density on a bond between two like atoms of a non-metal or metalloid to those atoms.", "Electrons between the atoms, as in an electride, count as an atom's unless the density has a maximum there."], "structure": {"cell": {"a": 4.293, "b": 4.2, "c": 11.694}, "sites": [["La", "2a", 0, 0, 0], ["Pd", "2a", 0, 0, 0.3966], ["Zn", "2a", 0, 0, 0.6122], ["Zn", "2b", 0, 0.5, 0.7553], ["In", "2b", 0, 0.5, 0.2514]], "relaxed_in": "r²SCAN", "starting_structure": "a calculated one from the Alexandria database"}, "values": {"mean_charges_e": {"La": 1.57, "Pd": -1.09, "Zn": -0.24, "In": 0.0}, "charges_of_unlike_sites_e": {"Zn1": -0.4, "Zn2": -0.08}, "mean_basin_volumes_Å3": {"La": 23.1, "Pd": 23.5, "Zn": 18.3, "In": 22.3}}, "ground_state": {"method": "r²SCAN", "program": "our DFT code", "energy_above_hull_meV_per_atom": 66, "magnetic_order": "none"}, "run_times": {"this_property": ["Our DFT code, r²SCAN single point with Bader charges (5 atoms, 864 k-points): 36 s on 4 vCPUs (Intel Xeon)."]}}